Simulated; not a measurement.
{"formula": "Ca2AuGa12", "space_group": "P4/mmm", "property": "relaxed structure and formation energy", "method": {"name": "r²SCAN", "program": "dft", "known_error": "On alloys and other crystals with few anions or none in our tests, it missed measured formation enthalpies by 0.05 eV per atom and volumes by 1.5% on average. Its competing phases and elements may have used any of our builds. Put on one zero, their energies agreed within 0.13 meV per atom in nine of ten, but about one magnetic run in fifty ended in another state."}, "notes": ["The values with spin–orbit coupling rest on a further run, with no atom moved. All the others leave it out.", "The hull is built from a list of measured and predicted phases of these elements, in the same method. Most of those were relaxed by a learned potential and then loosely by DFT, which in a few left the potential's cell as it was.", "In our tests the cohesive energies of 22 transition metals missed by 0.4 eV per atom on average, and a compound carries its elements' errors in proportion.", "The states at the Fermi level are averaged over about 0.1 eV.", "A label such as Ga1 counts that element's sites, in the structure's order.", "The formation energy is relative to fcc Ca, fcc Au and α-Ga.", "Our list of phases has no other structure of this formula, so none was compared."], "structure": {"cell": {"a": 4.297, "c": 15.962}, "sites": [["Ca", "2g", 0, 0, 0.2521], ["Au", "1a", 0, 0, 0], ["Ga", "2h", 0.5, 0.5, 0.1843], ["Ga", "2h", 0.5, 0.5, 0.3376], ["Ga", "4i", 0, 0.5, 0.094], ["Ga", "4i", 0, 0.5, 0.4233]], "relaxed_in": "r²SCAN", "before_relaxation": {"source": "a calculated one from the Alexandria database", "space_group": "P4/nbm", "origin_choice": 2, "cell": {"a": 6.229, "c": 15.665}, "sites": [["Ca", "4h", 0.75, 0.25, 0.2478], ["Au", "2c", 0.75, 0.25, 0], ["Ga", "4g", 0.25, 0.25, 0.1881], ["Ga", "4g", 0.25, 0.25, 0.348], ["Ga", "8m", 0.0001, 0.9999, 0.0942], ["Ga", "8m", 0.0805, 0.9195, 0.5686]]}}, "values": {"formation_energy_eV_per_atom": -0.32, "energy_above_hull_meV_per_atom": 12, "cohesive_energy_eV_per_atom": 3.1, "band_gap_eV": 0.0, "states_at_fermi_level_per_eV_per_atom": 0.17, "unenhanced_sommerfeld_coefficient_mJ_per_K2_per_mol_of_atoms": 0.41, "density_g_per_cm3": 6.28, "volume_Å3_per_atom": 19.65, "magnetic_order": "none", "formation_energy_with_spin_orbit_eV_per_atom": -0.327, "band_gap_with_spin_orbit_eV": 0.0, "states_at_fermi_level_with_spin_orbit_per_eV_per_atom": 0.18, "dimensions_of_bonding": 3, "is_polar": false, "nearest_neighbours_Å": {"Ga–Ga": 2.45, "Au–Ga": 2.62, "Ca–Ga": 3.23}, "neighbours": {"Ca": "16 Ga at 3.23 to 3.48 Å", "Au": "8 Ga at 2.62 Å [cube]", "Ga1": "5 Ga (1 at 2.45 and 4 at 2.59 Å) and 4 Ca at 3.23 Å", "Ga2": "5 Ga (1 at 2.45 and 4 at 2.55 Å) and 4 Ca at 3.33 Å", "Ga3": "7 Ga (2 at 2.59, 1 at 3.00 and 4 at 3.04 Å), 2 Au at 2.62 Å and 2 Ca at 3.31 Å", "Ga4": "7 Ga (1 at 2.45, 2 at 2.55 and 4 at 3.04 Å) and 2 Ca at 3.48 Å"}, "lowest_mixture_of_other_formulas": [{"formula": "Ca2AuGa7", "space_group": "P4mm", "share_of_atoms": 0.667, "formation_energy_eV_per_atom": -0.498, "structure_is_from": "the Materials Project"}, {"formula": "Ga", "share_of_atoms": 0.333}], "energy_above_that_mixture_meV_per_atom": 12}, "notes_on_the_results": {"notes": ["DFT reaches this structure both by itself and after a learned potential has taken the relaxation's first steps. No distortion of lower symmetry was looked for, except any that an order of spins or orbitals brings, so the crystal may be unstable against one.", "The crystal's relaxation began in space group P4/nbm with 30 atoms in the primitive cell, and ended within 0.03 Å of the higher symmetry of space group P4/mmm.", "No moments survive from a start with parallel spins."]}, "run_times": {"relaxation_and_ground_state": ["The learned potential PET-MAD, first guess at the structure, which DFT may not use (30 atoms): 15 s on 4 vCPUs (AMD EPYC).", "r²SCAN single point, 7 runs: from 27 s (15 atoms, 32 k-points, spin-polarised) to 70 s (30 atoms, 16 k-points, spin-polarised) on 4 vCPUs (Intel Xeon), summing to 5.4 min.", "r²SCAN single point, 2 runs (30 atoms): 13 s (144 k-points) and 20 s (64 k-points, spin-polarised, light settings) on 16 vCPUs.", "r²SCAN relaxation, 6 runs: from 15 s (30 atoms, 32 k-points, 7 steps) to 69 s (30 atoms, 144 k-points, 7 steps) on 16 vCPUs, summing to 4.0 min.", "r²SCAN single point with band energies (15 atoms, 243 k-points, bands at 102 k-points): 21 s on 16 vCPUs (Intel Xeon).", "r²SCAN single point with density of states (15 atoms, 98 k-points, 784-point k-mesh for the density of states): 17 s on 16 vCPUs (Intel Xeon).", "r²SCAN+SOC single point with density of states (15 atoms, 98 k-points, 784-point k-mesh for the density of states): 59 s on 16 vCPUs (Intel Xeon).", "Together these used 2.0 vCPU-hours."]}}